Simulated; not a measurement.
{"formula": "ZnRhF7", "space_group": "Imma", "property": "phonon spectrum", "method": {"name": "harmonic phonons by finite displacements in r²SCAN", "program": "The DFT code for the forces and phonopy 4.13 for the interpolation, with our own scripts for the force constants and sums", "known_error": "In our tests of r²SCAN on magnetic insulators, mostly with a U, the highest optical frequency at Γ, without any longitudinal shift, was typically 1% from the measured one and at worst 35% (17 crystals), and the entropy, which lacks the spins' part, up to 22% too low (4)."}, "notes": ["The force constants are from frozen waves at 5 distinct wavevectors, on a superlattice that is at least 13 Å across.", "The LO–TO splitting is from Born charges and ε∞ found by perturbation theory with PBEsol+U, on the crystal as relaxed in PBEsol+U, with a U of 3.5 eV on Rh, so the longitudinal modes and the highest frequency are less sure than the rest.", "The optical frequencies at Γ are without the shift of the longitudinal modes.", "The sums over the modes are given whether or not the crystal survives to each temperature, and leave out anharmonicity, thermal expansion and the spins' part.", "An instability between the calculated wavevectors could be missed, as could a weak one to a uniform strain.", "The Debye temperature is that of a Debye spectrum with the same mean frequency, and can lie far from the usual one, which rests on the sound waves.", "The dispersion's lines are in the reciprocal axes of the conventional cell, and run from Γ up to the wave that doubles the primitive cell. A point with * is interpolated, which is least sure for the lowest branches, and can make a real mode imaginary. At ζ = 0 the longitudinal modes have their shift for that direction.", "Wavevectors q are in the reciprocal axes of the conventional cell. After ≡ comes the shortest equivalent one.", "The remaining notes are on the crystal's structure and ground state.", "r²SCAN can choose the wrong magnetic order, or give one to a crystal that really has none."], "caution": "The crystal's structure or ground state is in some doubt; see the notes after the results.", "values": {"has_imaginary_modes": false, "highest_frequency_cm-1": 746, "optical_frequencies_at_gamma_cm-1": [55, 55, 62, 70, 77, 91, 97, 102, 130, 136, 139, 145, 148, 150, 151, 165, 167, 198, 204, 209, 216, 221, 233, 238, 246, 247, 264, 272, 278, 283, 287, 298, 315, 316, 328, 333, 373, 462, 539, 552, 566, 567, 592, 595, 597, 600, 603, 655, 656, 720, 727], "highest_longitudinal_frequency_at_gamma_cm-1": 744, "frequencies_at_zone_boundary_cm-1": {"q = (0, 1/2, 1/2)": [22, 42, 46, 49, 62, 66, 67, 71, 84, 95, 112, 120, 129, 133, 140, 144, 156, 163, 182, 195, 204, 206, 207, 215, 226, 233, 237, 241, 243, 271, 280, 283, 286, 288, 294, 312, 317, 318, 331, 373, 463, 551, 551, 554, 561, 572, 600, 602, 620, 626, 653, 654, 740, 741], "q = (0, 0, 1) ≡ (0, 1, 0)": [23, 48, 59, 60, 61, 67, 71, 75, 79, 96, 106, 118, 127, 129, 136, 142, 181, 183, 192, 198, 200, 206, 212, 213, 233, 235, 238, 241, 243, 274, 276, 288, 288, 291, 297, 304, 308, 316, 322, 372, 466, 550, 551, 564, 568, 574, 576, 578, 650, 651, 655, 656, 719, 729], "q = (1/2, 0, 1/2)": [29, 37, 46, 54, 55, 67, 81, 81, 85, 91, 115, 116, 127, 143, 149, 153, 154, 156, 181, 184, 201, 208, 221, 221, 222, 230, 240, 245, 267, 273, 279, 281, 288, 291, 292, 307, 309, 321, 323, 329, 521, 525, 543, 557, 560, 577, 592, 593, 604, 647, 652, 653, 736, 742], "q = (1/2, 1/2, 0)": [42, 42, 50, 50, 61, 61, 75, 75, 89, 89, 113, 113, 140, 140, 150, 150, 153, 153, 183, 183, 204, 204, 220, 220, 225, 225, 246, 246, 269, 269, 278, 278, 289, 289, 296, 296, 319, 319, 327, 327, 521, 521, 552, 552, 563, 563, 600, 600, 639, 639, 656, 656, 724, 724]}, "dispersion_cm-1": {"(ζ, 0, 0)": {"ζ = 0": [0, 0, 0, 55, 55, 62, 70, 77, 91, 97, 102, 136, 139, 143, 145, 148, 149, 151, 165, 167, 198, 204, 213, 216, 221, 233, 246, 246, 247, 264, 272, 278, 283, 287, 298, 315, 316, 329, 333, 373, 462, 539, 552, 566, 590, 592, 595, 597, 600, 650, 655, 656, 720, 727], "ζ = 1/2*": [33, 42, 45, 53, 54, 67, 69, 83, 85, 89, 118, 121, 128, 135, 142, 150, 169, 170, 174, 176, 199, 210, 217, 225, 225, 227, 244, 247, 268, 272, 275, 280, 281, 287, 297, 306, 311, 323, 326, 329, 520, 527, 543, 555, 561, 576, 584, 594, 641, 646, 656, 658, 723, 724], "ζ = 1": [23, 48, 59, 60, 61, 67, 71, 75, 79, 96, 106, 118, 127, 129, 136, 142, 181, 183, 192, 198, 200, 206, 212, 213, 233, 235, 238, 241, 243, 274, 276, 288, 288, 291, 297, 304, 308, 316, 322, 372, 466, 550, 551, 564, 568, 574, 576, 578, 650, 651, 655, 656, 719, 729]}, "(0, ζ, 0)": {"ζ = 0": [0, 0, 0, 55, 56, 62, 70, 77, 91, 97, 102, 130, 136, 139, 145, 148, 149, 165, 167, 198, 203, 204, 209, 216, 221, 237, 238, 246, 247, 264, 272, 278, 284, 287, 298, 315, 323, 328, 333, 373, 462, 539, 552, 566, 567, 592, 597, 600, 603, 647, 655, 656, 720, 728], "ζ = 1/2*": [26, 36, 44, 52, 62, 65, 68, 74, 85, 104, 104, 111, 122, 136, 143, 158, 168, 169, 178, 200, 203, 204, 210, 214, 226, 237, 237, 244, 245, 269, 274, 282, 284, 287, 299, 311, 319, 322, 325, 373, 464, 544, 558, 562, 565, 570, 589, 593, 633, 649, 655, 656, 720, 728], "ζ = 1": [23, 48, 59, 60, 61, 67, 71, 75, 79, 96, 106, 118, 127, 129, 136, 142, 181, 183, 192, 198, 200, 206, 212, 213, 233, 235, 238, 241, 243, 274, 276, 288, 288, 291, 297, 304, 308, 316, 322, 372, 466, 550, 551, 564, 568, 574, 576, 578, 650, 651, 655, 656, 719, 729]}, "(0, 0, ζ)": {"ζ = 0": [0, 0, 0, 55, 55, 63, 70, 77, 91, 97, 102, 130, 136, 139, 145, 148, 150, 151, 167, 186, 198, 204, 209, 216, 223, 233, 238, 246, 247, 264, 272, 278, 283, 298, 298, 316, 328, 329, 333, 376, 462, 539, 552, 566, 567, 592, 595, 597, 603, 608, 655, 656, 727, 744], "ζ = 1/2*": [34, 35, 48, 54, 59, 62, 67, 68, 88, 90, 111, 115, 122, 139, 143, 157, 167, 168, 169, 185, 200, 208, 211, 215, 225, 231, 238, 241, 246, 274, 274, 278, 290, 290, 296, 311, 322, 323, 325, 374, 463, 544, 553, 561, 563, 579, 586, 588, 626, 633, 652, 655, 738, 745], "ζ = 1": [23, 48, 59, 60, 61, 67, 71, 75, 79, 96, 106, 118, 127, 129, 136, 142, 181, 183, 192, 198, 200, 206, 212, 213, 233, 235, 238, 241, 243, 274, 276, 288, 288, 291, 297, 304, 308, 316, 322, 372, 466, 550, 551, 564, 568, 574, 576, 578, 650, 651, 655, 656, 719, 729]}}, "density_of_states": {"bin_width_cm-1": 40, "percent_of_modes": [3, 11, 7, 10, 6, 11, 9, 11, 5, 1, 0, 1, 1, 6, 7, 3, 5, 0, 4]}, "mean_frequency_cm-1": 295, "mean_frequency_by_element_cm-1": {"Zn": 184, "Rh": 285, "F": 313}, "debye_temperature_of_the_mean_frequency_K": 567, "widest_gap_cm-1": 86, "branch_groups": [{"branches": 40, "range_cm-1": [0, 376], "kinetic_energy_percent": {"F": 75, "Zn": 14, "Rh": 11}}, {"branches": 12, "range_cm-1": [462, 658], "kinetic_energy_percent": {"F": 88}}, {"branches": 2, "range_cm-1": [719, 746], "kinetic_energy_percent": {"F": 72, "Rh": 28}}], "zero_point_energy_meV_per_atom": 54.9, "vibrational_free_energy_meV_per_atom": {"50 K": 54, "100 K": 51, "200 K": 37, "298 K": 14, "600 K": -93, "1000 K": -293}, "vibrational_entropy_J_per_K_mol_atoms": {"50 K": 3.3, "100 K": 8.7, "200 K": 18.4, "298 K": 25.9, "600 K": 41.4, "1000 K": 53.7}, "isochoric_heat_capacity_J_per_K_mol_atoms": {"50 K": 5.2, "100 K": 10.7, "200 K": 17.2, "298 K": 20.4, "600 K": 23.5, "1000 K": 24.4}, "isochoric_specific_heat_at_298_K_J_per_g_K": 0.608, "mean_on_site_force_constant_N_per_m": {"Zn": 185, "Rh": 865, "F": 155}, "rms_displacement_along_one_axis_at_298_K_Å": {"Zn": 0.117, "Rh": 0.122, "F": 0.165}, "rms_displacement_along_one_axis_at_0_K_Å": {"Zn": 0.046, "Rh": 0.041, "F": 0.072}, "rms_displacement_by_axis_at_298_K_Å": {"Zn": {"a": 0.085, "b": 0.109, "c": 0.149}, "Rh": {"a": 0.108, "b": 0.116, "c": 0.14}, "F": {"a": 0.15, "b": 0.168, "c": 0.176}}}, "structure": {"cell": {"a": 7.184, "b": 11.175, "c": 6.525}, "sites": [["Zn", "4c", 0.25, 0.25, 0.25], ["Rh", "4a", 0, 0, 0], ["F", "4e", 0, 0.25, 0.3416], ["F", "8h", 0, -0.0271, 0.2739], ["F", "16j", 0.1882, 0.1185, 1.0336]], "relaxed_in": "r²SCAN", "starting_structure": "a calculated one from the Open Quantum Materials Database"}, "ground_state": {"method": "r²SCAN", "program": "dft", "energy_above_hull_meV_per_atom": 0, "magnetic_order": "antiferromagnetic", "kind_of_order_is_decided_in_this_method": false}, "notes_on_the_results": {"notes": ["The zone's boundary is listed only where a wave doubles the cell. The softest mode there has 49% of its kinetic energy on F, 31% on Zn and 20% on Rh.", "The forces are those of its calculated antiferromagnetic order at 0 K.", "The remaining notes are on the crystal's structure and ground state.", "The crystal's relaxation moved far from the starting structure.", "The magnetic order is undecided, since the lowest states are too close to rank with confidence.", "The gap depends on the order: in r²SCAN and on the same k-points, another state, with a net moment of 2.0 μB per formula unit, has a gap that is 0.14 eV narrower.", "Without a U, the gap in r²SCAN of a compound with moments on an open d shell can be several times too narrow.", "The ground state leaves out spin–orbit coupling, which is strong on Rh, and can change or remove the moments, and with them the order and any gap."]}, "run_times": {"this_property": ["r²SCAN single point, 77 runs (spin-polarised): from 40 s (36 atoms, 128 k-points) to 5.3 min (72 atoms, 64 k-points) on 16 vCPUs, summing to 3.4 h.", "PBEsol+U single point, 2 runs (36 atoms, 18 k-points, spin-polarised): 21 s each on 4 vCPUs (Intel Xeon).", "PBEsol+U single point, 2 runs (36 atoms, spin-polarised): 19 s (64 k-points) and 22 s (72 k-points) on 16 vCPUs (Intel Xeon).", "PBEsol+U search for the lowest filling of the orbitals (36 atoms, 8 k-points, spin-polarised, light settings): 1.9 min on 4 vCPUs (Intel Xeon).", "PBEsol+U relaxation, 2 runs (36 atoms, 36 k-points, spin-polarised): 18 s (2 steps) and 53 s (10 steps) on 16 vCPUs.", "PBEsol+U single point with band energies, 2 runs (36 atoms, 72 k-points, spin-polarised): 27 s (bands at 18 k-points) and 35 s (bands at 48 k-points) on 16 vCPUs (Intel Xeon).", "PBEsol+U DFPT permittivity and Born charges with their ground state (36 atoms, 72 k-points, further k-points of its own for the field's response, spin-polarised): 2.8 min on 16 vCPUs (Intel Xeon).", "phonopy, phonon spectrum and thermal properties from given force constants (18 atoms): 24 s on 4 vCPUs (Intel Xeon).", "phonopy, phonon density of states from given force constants (18 atoms): 13 s on 4 vCPUs (Intel Xeon).", "phonopy, phonon dispersion from given force constants (18 atoms): 2 s on 4 vCPUs (Intel Xeon).", "Together these used 56 vCPU-hours."]}}